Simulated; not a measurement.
{"formula": "Fe2Pd3Pt3", "space_group": "Pmmm", "property": "electric field gradients and quadrupole couplings", "method": {"name": "r²SCAN", "program": "our DFT code", "known_error": "These runs use our DFT code's usual PAW data, as the ground state did."}, "notes": ["The gradients are for atoms at rest. Vzz is the tensor's principal value of largest size. A coupling is the size of eQVzz/h, for the isotope's tabulated quadrupole moment Q (Stone, IAEA, INDC(NDS)-0833, 2021). A site's number counts its element's sites in the structure's order.", "Spin–orbit coupling is left out, which can move the gradients at and beside Pt. In our tests it moved some heavy elements' by next to nothing, and Bi's in Bi₂Se₃ by over half.", "The gradients are those of the magnetic state, whose order, uneven filling of the orbitals or slight distortion can give a site a gradient or an asymmetry that the structure's symmetry forbids. Where it makes a site's atoms differ, the largest is given. An NQR line leaves out the hyperfine field of that order, which would split it.", "The remaining notes are on the crystal's structure and ground state.", "r²SCAN puts the magnetic metals Cr, Fe and Co too low in energy beside many of their compounds, so one that has been made can seem unstable, most of all where that element is among its competing phases.", "r²SCAN can give a metal moments that are too large, or that the real one lacks, and can choose the wrong order."], "caution": "Some of these results are doubtful; see the notes after them.", "values": {"sites": {"Fe": {"Vzz_1e21_V_per_m2": 1.62, "asymmetry": 0.65}, "Pd1": {"Vzz_1e21_V_per_m2": -3.22, "asymmetry": 0.25, "isotope": "105Pd", "quadrupole_coupling_size_MHz": 51.4, "highest_NQR_line_MHz": 15.2}, "Pd2": {"Vzz_1e21_V_per_m2": -2.77, "asymmetry": 0.09, "isotope": "105Pd", "quadrupole_coupling_size_MHz": 44.1, "highest_NQR_line_MHz": 13.2}, "Pt1": {"Vzz_1e21_V_per_m2": -5.72, "asymmetry": 0.07, "Vzz_axis": "along b"}, "Pt2": {"Vzz_1e21_V_per_m2": -5.52, "asymmetry": 0.59, "Vzz_axis": "along b"}, "Pt3": {"Vzz_1e21_V_per_m2": -4.64, "asymmetry": 0.6, "Vzz_axis": "along a"}}}, "structure": {"cell": {"a": 3.866, "b": 3.905, "c": 7.706}, "sites": [["Fe", "2q", 0, 0, 0.2502], ["Pd", "1e", 0, 0.5, 0], ["Pd", "2t", 0.5, 0.5, 0.249], ["Pt", "1b", 0.5, 0, 0], ["Pt", "1d", 0.5, 0, 0.5], ["Pt", "1g", 0, 0.5, 0.5]], "relaxed_in": "r²SCAN", "starting_structure": "a calculated one from the Alexandria database"}, "ground_state": {"method": "r²SCAN", "program": "our DFT code", "energy_above_hull_meV_per_atom": 5, "magnetic_order": "ferromagnetic", "kind_of_order_is_decided_in_this_method": false}, "notes_on_the_results": {"notes": ["By Löwdin's projections in our DFT code, Pt1's d orbitals hold 9.08 electrons, and dxy + dx²−y² − (dxz + dyz)/2 − dz² is +0.02, with z along the axis of Vzz; Pt2's d orbitals hold 9.04 electrons, and dxy + dx²−y² − (dxz + dyz)/2 − dz² is +0.04, with z along the axis of Vzz; Pt3's d orbitals hold 9.04 electrons, and dxy + dx²−y² − (dxz + dyz)/2 − dz² is +0.04, with z along the axis of Vzz. These counts move charge from anions to cations, so they compare only between sites with like neighbours, and to about 0.03 electron. A positive imbalance makes Vzz more positive, but uneven p orbitals, which aren't counted, often outweigh it.", "The gradient at Pd1, Pd2, Pt1, Pt2 and Pt3 is what is left of large parts that cancel. In our repeats of gradients over 0.3 × 10²¹ V/m² that passed our other checks, our DFT code's and VASP's sizes differed by over a quarter at 3 of 36 sites of Pd.", "At Fe, Pd1 and Pd2, a coarser mesh of k-points may change the gradient by up to a quarter, or by 0.04 × 10²¹ V/m² where it is small.", "We haven't compared a gradient at Pt1, Pt2 and Pt3 with measurement, so the known error doesn't cover it.", "The remaining notes are on the crystal's structure and ground state.", "The magnetic order is undecided, since the lowest states are too close to rank with confidence."]}, "run_times": {"this_property": ["Our DFT code, r²SCAN single point with electric field gradients (8 atoms, 3,468 k-points, spin-polarised): 2.7 min on 16 vCPUs (Intel Xeon).", "Our DFT code, r²SCAN single point with electric field gradients on a coarser k-mesh as a check (8 atoms, 1,568 k-points, spin-polarised): 64 s on 16 vCPUs (Intel Xeon).", "Our DFT code, r²SCAN single point (8 atoms, 800 k-points, spin-polarised): 42 s on 16 vCPUs (AMD EPYC).", "Together these used 71 vCPU-minutes."]}}